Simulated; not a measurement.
{"formula": "Zn5Se4S", "space_group": "R3m", "property": "surface energy and band edges", "of": {"face": "(1 1 -2 3)", "terminations": ["Zn, with S at 0.08 Å beneath it as cut", "Se, with Zn at 0.10 Å, Se at 0.40 Å, Zn at 0.50 Å, Se at 0.80 Å, Zn at 0.90 Å and Se at 1.20 Å beneath it as cut"]}, "method": {"name": "r²SCAN on a slab", "program": "dft"}, "notes": ["The cut breaks 8.0 Zn–Se (2.44 to 2.46 Å) and 1.8 Zn–S (2.39 Å) bonds per nm², for the two new faces together.", "The slab's two sides differ, so its energy and stress are their means, and any pair of numbers is in the order of the terminations.", "The slab is bare and stoichiometric. A learned potential (PET-OMat) chose its cut.", "The remaining notes are on the crystal's structure and ground state.", "The gap in r²SCAN is typically 20 to 30% too narrow, by our tests."], "caution": "Some of these results are doubtful; see the notes after them.", "structure": {"cell": {"a": 3.967, "c": 48.6}, "sites": [["Zn", "3a", 0, 0, 0], ["Zn", "3a", 0, 0, 0.1978], ["Zn", "3a", 0, 0, 0.3956], ["Zn", "3a", 0, 0, 0.5988], ["Zn", "3a", 0, 0, 0.7968], ["Se", "3a", 0, 0, 0.1474], ["Se", "3a", 0, 0, 0.5484], ["Se", "3a", 0, 0, 0.7464], ["Se", "3a", 0, 0, 0.9495], ["S", "3a", 0, 0, 0.3476]], "relaxed_in": "r²SCAN", "starting_structure": "a calculated one from the Materials Project", "slab": {"atoms": 90, "thickness_A": 17.7, "surface_cell": {"a": 6.87, "b": 16.36, "gamma": 94.0}}}, "values": {"mean_surface_energy_J_per_m2": null, "ionisation_energy_eV": null, "electron_affinity_eV": null}, "ground_state": {"method": "r²SCAN", "program": "dft", "energy_above_hull_meV_per_atom": 8, "magnetic_order": "none"}, "notes_on_the_results": {"notes": ["As cut, the slab has an electric field inside, from a polar cut or from charge that passes between its sides, and it wasn't relaxed. Another termination of this face needn't have one. Such a field tilts a slab's levels, and makes its energy depend on its thickness. So its figures are unreliable, and none is given as a value."], "on_the_method": {"known_error": "None applies, since it gives no value."}}, "run_times": {"this_property": ["The learned potential PET-OMat, first guess at the structure, which DFT may not use (10 atoms): 9 s on 4 vCPUs (AMD EPYC).", "The learned potential PET-OMat, screening and relaxations of candidate slabs, 4 runs (at most 128 atoms): from 47 s (1 face) to 4.0 min (14 faces) on 16 vCPUs, summing to 7.3 min.", "r²SCAN relaxation in a fixed cell, 4 runs (cell with vacuum): from 59 s (60 atoms, 3 k-points, 4 steps) to 2.1 min (90 atoms, 5 k-points, 4 steps) on 16 vCPUs (Intel Xeon), summing to 5.9 min.", "r²SCAN single point, 16 runs: from 38 s (60 atoms, 4 k-points, cell with vacuum) to 13 min (90 atoms, 32 k-points, cell with vacuum) on 16 vCPUs (Intel Xeon), summing to 74 min.", "r²SCAN single point, 5 runs: from 29 s (10 atoms, 78 k-points) to 1.7 min (60 atoms, 2 k-points, cell with vacuum) on 4 vCPUs (Intel Xeon), summing to 3.7 min.", "r²SCAN single point with band energies, 2 runs (90 atoms, 6 k-points, cell with vacuum): 6.7 min (bands at 17 k-points) and 7.7 min (bands at 15 k-points) on 16 vCPUs (Intel Xeon).", "r²SCAN single point with band energies (10 atoms, 49 k-points, bands at 1 k-point): 12 s on 4 vCPUs (Intel Xeon).", "HSE06 single point, 3 runs: from 25 s (10 atoms, 49 k-points) to 7.6 min (60 atoms, 4 k-points, cell with vacuum) on 16 vCPUs (Intel Xeon), summing to 11 min.", "Together these used 30 vCPU-hours.", "These runs were for 6 cuts of its faces together."]}}